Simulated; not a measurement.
{"formula": "MgMnHfS4", "space_group": "Imma", "property": "electric field gradients and quadrupole couplings", "method": {"name": "r²SCAN", "program": "dft", "known_error": "In our tests on 74 crystals, none a known magnet or with a U, 83 quadrupole couplings lay typically 10% from the measured ones, but small ones can be far off, and in four salts with nearly degenerate d orbitals Fe's Mössbauer splittings were mostly 1.6 to 3 times too large."}, "notes": ["The gradients are for atoms at rest. Vzz is the tensor's principal value of largest size. A coupling is the size of eQVzz/h, for the isotope's tabulated quadrupole moment Q (Stone, IAEA, INDC(NDS)-0833, 2021). A site's number counts its element's sites in the structure's order.", "Spin–orbit coupling is left out, which can move the gradients at and beside Hf. In our tests it moved some heavy elements' by next to nothing, and Bi's in Bi₂Se₃ by over half.", "The gradients are those of the magnetic state, whose order, uneven filling of the orbitals or slight distortion can give a site a gradient or an asymmetry that the structure's symmetry forbids. Where it makes a site's atoms differ, the largest is given. An NQR line leaves out the hyperfine field of that order, which would split it.", "The remaining notes are on the crystal's structure and ground state.", "r²SCAN can choose the wrong magnetic order, or give one to a crystal that really has none."], "caution": "Some of these results are doubtful; see the notes after them.", "structure": {"cell": {"a": 7.431, "b": 7.496, "c": 10.738}, "sites": [["Mg", "4e", 0, 0.25, 0.6403], ["Mn", "4c", 0.25, 0.25, 0.25], ["Hf", "4a", 0, 0, 0], ["S", "8h", 0, 0.0189, 0.2354], ["S", "8i", 0.2361, 0.25, 0.0016]], "relaxed_in": "r²SCAN", "starting_structure": "a calculated one from the Alexandria database"}, "values": {"sites": {"Mg": {"Vzz_1e21_V_per_m2": -0.64, "asymmetry": 0.98, "isotope": "25Mg", "quadrupole_coupling_size_MHz": 3.09, "highest_NQR_line_MHz": 0.819}, "Mn": {"Vzz_1e21_V_per_m2": 3.13, "asymmetry": 0.11, "Vzz_axis": "towards a neighbouring S", "isotope": "55Mn", "quadrupole_coupling_size_MHz": 25.0, "highest_NQR_line_MHz": 7.48}, "Hf": {"Vzz_1e21_V_per_m2": -10.1, "asymmetry": 0.09, "isotope": "177Hf", "quadrupole_coupling_size_MHz": 826, "highest_NQR_line_MHz": 177}, "S1": {"Vzz_1e21_V_per_m2": 1.23, "asymmetry": 0.41, "isotope": "33S", "quadrupole_coupling_size_MHz": 2.06, "highest_NQR_line_MHz": 1.06}, "S2": {"Vzz_1e21_V_per_m2": -1.6, "asymmetry": 0.86, "isotope": "33S", "quadrupole_coupling_size_MHz": 2.69, "highest_NQR_line_MHz": 1.5}}}, "ground_state": {"method": "r²SCAN", "program": "dft", "energy_above_hull_meV_per_atom": 44, "magnetic_order": "antiferromagnetic"}, "notes_on_the_results": {"notes": ["Among the atoms of Mn, Vzz lies along 2 different directions.", "By Löwdin's projections, Mn's d orbitals hold 5.33 electrons, and dxy + dx²−y² − (dxz + dyz)/2 − dz² is +0.02, with z along the axis of Vzz. These counts move charge from anions to cations, so they compare only between sites with like neighbours, and to about 0.03 electron. A positive imbalance makes Vzz more positive, but uneven p orbitals, which aren't counted, often outweigh it.", "Where the asymmetry is near 1, Vzz's sign and axis say little.", "The remaining notes are on the crystal's structure and ground state.", "Without a U, the gap in r²SCAN of a compound with moments on an open d shell can be several times too narrow."]}, "run_times": {"this_property": ["r²SCAN single point with electric field gradients (28 atoms, 64 k-points, spin-polarised): 30 s on 16 vCPUs (AMD EPYC).", "r²SCAN single point (28 atoms, 64 k-points, spin-polarised): 41 s on 16 vCPUs (AMD EPYC).", "Together these used 19 vCPU-minutes."]}}